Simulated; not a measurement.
{"formula": "Li4CrAsO6", "space_group": "C2", "property": "magnetic ground state among collinear orders", "method": {"name": "r²SCAN+U (U = 1 eV on Cr)", "program": "dft", "known_error": "On oxides and halides with a U in our tests, it told rightly whether a magnet has a net moment or is an antiferromagnet in 158 of 184, missed measured ordered moments by 0.3 μB on average, and gave an order to 10 of 11 that really have none. Its competing phases and elements may have used any of our builds. Put on one zero, their energies agreed within 0.13 meV per atom in nine of ten, but about one magnetic run in fifty ended in another state."}, "notes": ["The moments are spins alone, and a site's is that within a sphere whose radius is about 0.4 of its atom's shortest bond.", "In our tests on oxides, the gap in r²SCAN with a U missed measured ones by 0.5 eV on average, and was about as often too wide as too narrow."], "caution": "Some of these results are doubtful; see the notes after them.", "values": {"magnetic_order": "antiferromagnetic", "kind_of_order_is_decided_in_this_method": true, "net_moment_μB_per_formula_unit": 0.0, "site_moments_μB": {"Cr": [2.41, -2.41]}, "list_of_orders": [{"order": "the ground state's order (spins opposed in 2/3 of the Cr–Cr pairs at 4.98 Å, all at 5.02 Å and all at 5.77 Å)", "energy_meV_per_magnetic_atom": -7.1}, {"order": "spins opposed in 2/3 of the Cr–Cr pairs at 4.98 Å, all at 5.02 Å and none at 5.77 Å", "energy_meV_per_magnetic_atom": -6.9}, {"order": "spins opposed in 2/3 of the Cr–Cr pairs at 4.98 Å, none at 5.02 Å and all at 5.77 Å", "energy_meV_per_magnetic_atom": -6.9}, {"order": "spins opposed in 2/3 of the Cr–Cr pairs at 4.98 Å, none at 5.02 Å and none at 5.77 Å", "energy_meV_per_magnetic_atom": -6.8}, {"order": "parallel spins", "energy_meV_per_magnetic_atom": 0}]}, "structure": {"cell": {"a": 4.981, "b": 8.62, "c": 5.02, "beta": 109.59}, "sites": [["Li", "2a", 0, 0, 0], ["Li", "2a", 0, 0.3242, 0], ["Li", "2a", 0, 0.6531, 0], ["Li", "2b", 0, 0.1606, 0.5], ["Cr", "2b", 0, 0.8272, 0.5], ["As", "2b", 0, 0.4931, 0.5], ["O", "4c", 0.2168, 0.6502, 0.7254], ["O", "4c", 0.2311, 0.4868, 0.2803], ["O", "4c", 0.2388, 0.3447, 0.7242]], "relaxed_in": "r²SCAN+U (U = 1 eV on Cr)", "starting_structure": "a calculated one from the Open Quantum Materials Database"}, "ground_state": {"method": "r²SCAN+U", "program": "dft", "energy_above_hull_meV_per_atom": 59}, "notes_on_the_results": {"notes": ["By their coarse meshes of k-points, the list's energies can be several meV off.", "Spins are opposed in 2/3 of the Cr–Cr pairs at 4.98 Å and in all at 5.02 Å.", "This is the lowest state found from seven collinear starts. The list's distances and energies, per Cr, are from rougher runs with fewer k-points, on the structure relaxed from parallel spins. With the full k-points, and relaxed only where that promised a gain, this state lies 7.1 meV per Cr below parallel spins. Relaxing this order promised next to no gain, so its structure is the one to which the parallel start relaxed. The list leaves out further states, from −0.4 up."]}}